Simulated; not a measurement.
{"formula": "Zr4CBi2N", "space_group": "P-3m1", "property": "plasma frequency and Fermi velocity", "method": {"name": "r²SCAN", "program": "The DFT code and BoltzTraP2 26.3.1", "known_error": "In our tests on 28 metals, its plasma frequencies missed the measured ones by 13% in the median and were mostly too high, most of all in the magnets Fe and FeSn, at 1.7 and 2.6 times the measured."}, "notes": ["BoltzTraP2 interpolated the bands from 423 irreducible k-points. The sums over the Fermi surface are at 300 K, without spin–orbit coupling. The plasma frequency is Drude's, unscreened. All electrons are taken to have one mean free path λ, which isn't calculated. Correlations that make electrons heavier are left out."], "structure": {"cell": {"a": 3.5, "c": 13.957}, "sites": [["Zr", "2d", "1/3", "2/3", 0.0852], ["Zr", "2d", "1/3", "2/3", 0.4205], ["C", "1a", 0, 0, 0], ["Bi", "2d", "1/3", "2/3", 0.7455], ["N", "1b", 0, 0, 0.5]], "relaxed_in": "r²SCAN", "starting_structure": "a calculated one from the Open Quantum Materials Database"}, "values": {"plasma_frequency_eV": 4.6, "rms_fermi_velocity_1e5_m_per_s": 5.78, "resistivity_times_mean_free_path_1e-16_ohm_m2": 14.4, "lowest_plasma_frequency_eV": 3.28, "highest_plasma_frequency_eV": 5.13, "resistivity_times_mean_free_path_along_best_axis_1e-16_ohm_m2": 11.6, "resistivity_times_mean_free_path_along_worst_axis_1e-16_ohm_m2": 28.1}, "ground_state": {"method": "r²SCAN", "program": "dft", "energy_above_hull_meV_per_atom": 90, "magnetic_order": "none"}, "notes_on_the_results": {"notes": ["The plasma frequency is 5.13 eV in the ab plane and 3.28 along c, with a root mean square of 4.60. On their own k-mesh, these sums have 0.45 states per eV and atom at the Fermi level.", "The resistivity times λ is 11.6 × 10⁻¹⁶ Ω m² in the ab plane and 28.1 along c, with a harmonic mean of 14.4."]}, "run_times": {"this_property": ["r²SCAN single point with band energies (8 atoms, 363 k-points, bands at 77 k-points): 16 s on 4 vCPUs (AMD EPYC).", "r²SCAN single point with band energies, 4 runs (8 atoms, 363 k-points): from 6 s (bands at 180 k-points) to 12 s (bands at 320 k-points) on 16 vCPUs (AMD EPYC), summing to 31 s.", "BoltzTraP2, band interpolation and Boltzmann transport, 3 runs (8 atoms, 8 bands): from 7 s (77 irreducible k-points) to 9 s (423 irreducible k-points) on 4 vCPUs (AMD EPYC), summing to 24 s.", "Together these used 11 vCPU-minutes."]}}